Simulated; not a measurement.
{"formula": "MgZr4C2Bi", "space_group": "P-6m2", "property": "electric field gradients and quadrupole couplings", "method": {"name": "r²SCAN", "program": "dft", "known_error": "In our tests on 74 crystals, 83 quadrupole couplings of various elements lay typically 10% from the measured ones, and within 25% four times in five, though small ones can be far off."}, "notes": ["The gradients are for atoms at rest. Vzz is the tensor's principal value of largest size. A coupling is the size of eQVzz/h, for the isotope's tabulated quadrupole moment Q (Stone, IAEA, INDC(NDS)-0833, 2021, and for Bi arXiv:2503.19488). A site's number counts its element's sites in the structure's order. The gradients are calculated with harder PAW data than usual, which can change the gradients at elements other than Bi by about a tenth.", "Spin–orbit coupling is left out, which can move the gradients at and beside Bi. In our tests it moved some heavy elements' by next to nothing, and Bi's in Bi₂Se₃ by over half."], "structure": {"cell": {"a": 3.397, "c": 15.229}, "sites": [["Mg", "1a", 0, 0, 0], ["Zr", "2g", 0, 0, 0.3377], ["Zr", "2h", "1/3", "2/3", 0.1773], ["C", "2i", "2/3", "1/3", 0.2577], ["Bi", "1d", "1/3", "2/3", 0.5]], "relaxed_in": "r²SCAN", "starting_structure": "a calculated one from the Open Quantum Materials Database"}, "values": {"sites": {"Mg": {"Vzz_1e21_V_per_m2": -2.45, "asymmetry": 0.0, "isotope": "25Mg", "quadrupole_coupling_size_MHz": 11.8, "highest_NQR_line_MHz": 3.53}, "Zr1": {"Vzz_1e21_V_per_m2": 4.42, "asymmetry": 0.0, "isotope": "91Zr", "quadrupole_coupling_size_MHz": 18.8, "highest_NQR_line_MHz": 5.64}, "Zr2": {"Vzz_1e21_V_per_m2": 5.89, "asymmetry": 0.0, "isotope": "91Zr", "quadrupole_coupling_size_MHz": 25.1, "highest_NQR_line_MHz": 7.52}, "C": {"Vzz_1e21_V_per_m2": 0.14, "asymmetry": 0.0}, "Bi": {"Vzz_1e21_V_per_m2": -58.3, "asymmetry": 0.0, "Vzz_axis": "along c", "isotope": "209Bi", "quadrupole_coupling_size_MHz": 594, "highest_NQR_line_MHz": 99.1}}}, "ground_state": {"method": "r²SCAN", "program": "dft", "energy_above_hull_meV_per_atom": 78, "magnetic_order": "none"}, "notes_on_the_results": {"notes": ["By Löwdin's projections, Bi's p orbital along the axis of Vzz holds 1.35 electrons, and the two across it 1.07 each on average. These counts move charge from anions to cations, so they compare only between sites with like neighbours, and to about 0.03 electron. In our tests such counts followed large changes of a gradient, but not always those of about 10%.", "At Mg, Zr1, Zr2 and C, a coarser mesh of k-points may change the gradient by up to a quarter, or by 0.04 × 10²¹ V/m² where it is small."]}, "run_times": {"this_property": ["r²SCAN single point with electric field gradients (8 atoms, 3,456 k-points, 800 eV cutoff): 40 s on 16 vCPUs (AMD EPYC).", "r²SCAN single point with electric field gradients (8 atoms, 1,805 k-points, 800 eV cutoff): 61 s on 4 vCPUs (AMD EPYC).", "r²SCAN single point (8 atoms, 900 k-points): 25 s on 4 vCPUs (AMD EPYC).", "Together these used 16 vCPU-minutes."]}}